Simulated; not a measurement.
{"formula": "Ni3PtGa2", "space_group": "Cmmm", "property": "optical response and colour of a metal", "method": {"name": "r²SCAN", "program": "dft", "known_error": "In our tests on 21 metals, its reflectance near 633 nm missed the measured one by 4 percentage points in the median, but by 19 to 28 in copper, TiN and AuAl₂, and in an earlier test by 38 in VN."}, "notes": ["The spectrum is that of independent particles, without local fields or spin–orbit coupling. The free electrons' damping isn't calculated, but taken as 0.1 eV. The transitions between bands are smeared by 0.1 eV, and their lifetimes, which would smooth peaks and dips, are left out.", "A reflectance is a flat surface's at normal incidence, and the colour is that of its mirror reflection in daylight. They and ε are means over polarisations. The film is free-standing and has that mean ε, and the sunlight is AM1.5G. The sphere is far smaller than the wavelength, and a value for a range is a mean over photon energy.", "The lowest plasmon is taken as the first energy at which ε₁ rises through zero with an ε₂ under 2, or under 5 if that zero is sharp. The strongest peak of energy loss can lie far higher. Over 8 eV ε₁ often grazes zero, so the plasmon can be many eV wide, and another zero could have counted. Its energy hasn't been tested against measurement."], "structure": {"cell": {"a": 3.75, "b": 11.175, "c": 3.532}, "sites": [["Ni", "2a", 0, 0, 0], ["Ni", "4i", 0, 0.326, 0], ["Pt", "2c", 0.5, 0, 0.5], ["Ga", "4j", 0, 0.161, 0.5]], "relaxed_in": "r²SCAN", "starting_structure": "a calculated one from the Alexandria database"}, "values": {"unscreened_plasma_energy_of_free_electrons_eV": 4.08, "least_unscreened_plasma_energy_over_polarisations_eV": 3.37, "polarisation_of_plasmon_and_onset": "along c", "lowest_plasmon_eV": 17.05, "interband_onset_eV": null, "reflectance_percent": {"450 nm": 48, "550 nm": 59, "633 nm": 62, "650 nm": 62}, "permittivity_at_633_nm": {"ε1": -7.1, "ε2": 21}, "interband_ε2": {"0.5 eV": 60, "0.75 eV": 48, "1 eV": 45, "1.25 eV": 44, "1.5 eV": 34, "2 eV": 20, "3 eV": 10, "5 eV": 8.8}, "plasmonic_quality_−ε1/ε2_at_633_nm": 0.34, "colour_CIELAB": {"L*": 81, "a*": -1, "b*": 11, "C*": 11}, "sunlight_absorbed_by_an_opaque_piece_percent": 39, "daylight_through_a_10_nm_film_percent": 25, "width_of_hyperbolic_range_eV": 0.0, "absorption_of_a_small_sphere_in_water_um2_per_um3": {"400 to 700 nm": 19, "700 to 1350 nm": 3.9}, "mean_interband_ε2_from_800_to_2500_nm": 45}, "ground_state": {"method": "r²SCAN", "program": "dft", "energy_above_hull_meV_per_atom": 60, "magnetic_order": "none"}, "notes_on_the_results": {"notes": ["The free electrons' plasma energy is 4.08 eV (3.8 along a, 3.4 along b and 4.9 along c). The plasmon is given for light polarised along c, where the crystal conducts best. That polarisation's ε₁ first rises through zero at 3.75 eV, but with an ε₂ of 8.7 that is too damped to count as a plasmon. The lowest zero that is sharp, or has little loss, is the plasmon at 17.05 eV.", "For light polarised along c, the ε₂ of the transitions between bands is already over 1 at 0.3 eV, the lowest energy that is looked at, so no onset is given. A clear window, in which it stays under 1 just above the plasmon, is looked for only where the plasmon lies under 5 eV.", "At 633 nm, depending on the polarisation, it reflects 58% along a, 63% along b and 65% along c, a contrast of 7 points.", "The absorption of a small sphere of it in water has no strong, clear peak between 0.5 and 5 eV, but rises to 51 μm² per μm³ by 5 eV. The sphere's plasmon needs ε₁ near −3.5 and a small ε₂.", "From 2.64 eV to 3.75 eV, ε₁ is negative for one polarisation and positive for another, and that is the widest of several such stretches. But to count as hyperbolic it has to be larger in size than ε₂ in both, and no such range is 0.05 eV wide. Within that stretch it comes nearest at 3.11 eV, where ε is 1.4 + 11i along a, 2.0 + 10i along b and −1.9 + 9.4i along c."]}, "run_times": {"this_property": ["r²SCAN single point with independent-particle optics (6 atoms, 768 k-points, 95 bands, k·p interpolation between the k-points): 83 s on 4 vCPUs (AMD EPYC)."]}}